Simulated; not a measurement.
{"formula": "AgIBr4", "space_group": "C2/c", "property": "spin–orbit splittings at the band edges", "method": {"name": "r²SCAN with spin–orbit coupling", "program": "dft", "known_error": "In our tests on 11 semiconductors with no atom heavier than tellurium, r²SCAN's split-off energies were typically 5% under the measured ones (in Carrier and Wei, arXiv:cond-mat/0403409), while its gaps are usually too narrow, and its spin splittings have had only one test against measurement (Sakano et al., arXiv:1205.3005)."}, "notes": ["The bands, and so the gap, were made self-consistent with spin–orbit coupling, with no atom moved.", "The crystal has an inversion, which with time reversal keeps every level twofold, so no band's spins are split.", "Coordinates of k are in the reciprocal axes of the conventional cell.", "The remaining notes are on the crystal's structure and ground state.", "r²SCAN+rVV10 puts Cu's and Ag's filled d levels too high, so such a compound's gap is typically 1 to 2 eV too narrow, and can close."], "values": {"r²SCAN_gap_without_the_coupling_eV": 1.66, "r²SCAN_gap_with_the_coupling_eV": 1.63, "valence_top_at": "near k = (0.49, 0.47, 0.48)", "conduction_bottom_at": "near k = (0.08, 0.06, −0.48)", "valence_spin_splitting_meV": 0, "valence_spin_splitting_coefficient_α_eV_Å": 0, "conduction_spin_splitting_meV": 0, "conduction_spin_splitting_coefficient_α_eV_Å": 0}, "structure": {"cell": {"a": 7.306, "b": 14.763, "c": 7.266, "beta": 88.84}, "sites": [["Ag", "4e", 0, 0.253, 0.25], ["I", "4e", 0, 0.8749, 0.25], ["Br", "8f", 0.1929, 0.125, 0.0639], ["Br", "8f", 0.1827, 0.3757, 0.4501]], "relaxed_in": "r²SCAN+rVV10", "starting_structure": "a calculated one from the Alexandria database"}, "ground_state": {"method": "r²SCAN+rVV10", "program": "dft", "energy_above_hull_meV_per_atom": 20, "magnetic_order": "none"}, "notes_on_the_results": {"notes": ["Without the coupling, neither edge is a threefold level that lies clear of the other bands, so no split-off energy is given.", "The remaining notes are on the crystal's structure and ground state.", "Another structure of this formula, one built by analogy with a form of AgAuCl₄, in space group C2/c too but with its atoms arranged differently, lies 14 meV per atom below the crystal."]}, "run_times": {"this_property": ["r²SCAN single point, 2 runs (12 atoms): 15 s (32 k-points) and 28 s (96 k-points) on 4 vCPUs (Intel Xeon).", "r²SCAN single point with band energies, 3 runs (12 atoms, 32 k-points): from 7 s (bands at 45 k-points) to 14 s (bands at 61 k-points) on 16 vCPUs, summing to 33 s.", "r²SCAN single point with band energies (12 atoms, 32 k-points, bands at 30 k-points): 23 s on 4 vCPUs (Intel Xeon).", "r²SCAN+SOC single point with band energies (12 atoms, 32 k-points, with a search for the band edges over many further k-points): 17 s on 16 vCPUs (AMD EPYC).", "Together these used 18 vCPU-minutes."]}}